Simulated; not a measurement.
{"formula": "SiC", "space_group": "P6_3mc", "property": "electronic permittivity and Born charges", "method": {"name": "HSE06 perturbation theory, with the ions held, on the structure from r²SCAN", "program": "our DFT code", "known_error": "In our tests of HSE06 on 19 crystals without moments, the electronic permittivity was typically 2% from the measured one, and at worst 35% too low."}, "notes": ["The indices and the reflectance, at normal incidence, hold well below the gap and above the vibrations, and the polarisability is by Clausius and Mossotti's relation. A single permittivity is a mean over directions, and the single index and the reflectance follow from the mean electronic permittivity. The principal indices are listed lowest first, and the birefringence is their spread.", "Tensors have x along a and y in the plane of a and b, and a Born tensor is that of the atom at its site's listed position, with a row for each direction of the field. An element's sites are numbered in the structure's order.", "The structure's stability wasn't tested in HSE06.", "The remaining notes are on the crystal's structure and ground state.", "A crystal with this formula and space group has been made, but this one began from another, predicted structure, and needn't have the same arrangement of atoms.", "The gap in r²SCAN is typically 20 to 30% too narrow, by our tests."], "caution": "The crystal's structure or ground state is in some doubt; see the notes after the results.", "structure": {"cell": {"a": 3.078, "c": 10.076}, "sites": [["Si", "2a", 0, 0, 0], ["Si", "2b", "1/3", "2/3", 0.25], ["C", "2a", 0, 0, 0.1874], ["C", "2b", "1/3", "2/3", 0.4381]], "relaxed_in": "r²SCAN", "starting_structure": "a calculated one from the Alexandria database"}, "values": {"electronic_permittivity": 6.47, "refractive_index": 2.54, "principal_refractive_indices": [2.528, 2.528, 2.572], "birefringence": 0.044, "reflectance_below_the_gap": 0.19, "electronic_polarisability_Å3_per_formula_unit": 3.18, "electronic_permittivity_tensor": [[6.39, 0, 0], [0, 6.39, 0], [0, 0, 6.61]], "born_charges_e": [{"site": "Si1", "mean": 2.78, "tensor": [[2.71, 0, 0], [0, 2.71, 0], [0, 0, 2.93]]}, {"site": "Si2", "mean": 2.69, "tensor": [[2.71, 0, 0], [0, 2.71, 0], [0, 0, 2.66]]}, {"site": "C1", "mean": -2.74, "tensor": [[-2.69, 0, 0], [0, -2.69, 0], [0, 0, -2.83]]}, {"site": "C2", "mean": -2.74, "tensor": [[-2.73, 0, 0], [0, -2.73, 0], [0, 0, -2.76]]}]}, "measured": ["Measured: electronic permittivity 6.56 (4-layer polytype, in the basal plane, long-wavelength limit of Cauchy fit to measured indices).", "Measured: electronic permittivity 6.78 (4-layer polytype, along c, fit to measured refractive indices).", "Measured: refractive index 2.7 (4H, 298 K).", "Measured: refractive index 2.712 (4H).", "Measured: refractive index 2.6 (4H).", "Measured on SiC (4-layer polytype, P63mc): size of the birefringence 0.0543 (doped, at 584 nm, interference fringes in a prism)."], "ground_state": {"method": "r²SCAN", "program": "our DFT code", "energy_above_hull_meV_per_atom": 0, "magnetic_order": "none"}, "notes_on_the_results": {"notes": ["The remaining notes are on the crystal's structure and ground state.", "Another structure of this formula is level with the crystal within the error of its estimate. The estimate rests on a stored DFT result in VASP's r²SCAN, shifted by a fit to the scale of our DFT code's r²SCAN. Only the shift depends on a structure that a learned potential relaxed."]}, "run_times": {"this_property": ["Our DFT code, HSE06 single point (8 atoms, 50 k-points): 5 s on 16 vCPUs (AMD EPYC).", "Our DFT code, HSE06 DFPT permittivity and Born charges with their ground state (8 atoms, 50 k-points, 576-point k-mesh for the field's response in a reduced basis, 32-point k-mesh for the exact exchange in that response): 4.6 min on 16 vCPUs (Intel Xeon).", "Together these used 74 vCPU-minutes."]}}